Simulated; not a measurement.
{"formula": "Sr3Ir2Ga4", "space_group": "C2/m", "property": "electric field gradients and quadrupole couplings", "method": {"name": "r²SCAN", "program": "dft", "known_error": "These runs use's own PAW data, which differ from the ground state's."}, "notes": ["The gradients are for atoms at rest. Vzz is the tensor's principal value of largest size. A coupling is the size of eQVzz/h, for the isotope's tabulated quadrupole moment Q (Stone, IAEA, INDC(NDS)-0833, 2021). A site's number counts its element's sites in the structure's order.", "Spin–orbit coupling is left out, which can move the gradients at and beside Ir. In our tests it moved some heavy elements' by next to nothing, and Bi's in Bi₂Se₃ by over half."], "caution": "Some of these results are doubtful; see the notes after them.", "values": {"sites": {"Sr1": {"Vzz_1e21_V_per_m2": -3.72, "asymmetry": 0.53, "isotope": "87Sr", "quadrupole_coupling_size_MHz": 27.4, "highest_NQR_line_MHz": 4.47}, "Sr2": {"Vzz_1e21_V_per_m2": -3.84, "asymmetry": 0.92, "isotope": "87Sr", "quadrupole_coupling_size_MHz": 28.3, "highest_NQR_line_MHz": 4.38}, "Ir": {"Vzz_1e21_V_per_m2": -8.65, "asymmetry": 0.92, "Vzz_axis": "towards a neighbouring Ga", "isotope": "191Ir", "quadrupole_coupling_size_MHz": 171, "highest_NQR_line_MHz": 96.7}, "Ga1": {"Vzz_1e21_V_per_m2": -7.54, "asymmetry": 0.73, "isotope": "69Ga", "quadrupole_coupling_size_MHz": 31.2, "highest_NQR_line_MHz": 16.9}, "Ga2": {"Vzz_1e21_V_per_m2": -6.39, "asymmetry": 0.25, "isotope": "69Ga", "quadrupole_coupling_size_MHz": 26.4, "highest_NQR_line_MHz": 13.3}}}, "structure": {"cell": {"a": 11.56, "b": 4.434, "c": 8.69, "beta": 106.69}, "sites": [["Sr", "2a", 0, 0, 0], ["Sr", "4i", 0.3897, 0, 0.3113], ["Ir", "4i", 0.3108, 0, 0.6591], ["Ga", "4i", 0.1282, 0, 0.4112], ["Ga", "4i", 0.2729, 0, 0.9243]], "relaxed_in": "r²SCAN", "starting_structure": "a calculated one from the Alexandria database"}, "ground_state": {"method": "r²SCAN", "program": "dft", "energy_above_hull_meV_per_atom": 55, "magnetic_order": "none"}, "notes_on_the_results": {"notes": ["By Löwdin's projections in the DFT code, Ir's d orbitals hold 8.16 electrons, and dxy + dx²−y² − (dxz + dyz)/2 − dz² is −0.03, with z along the axis of Vzz. These counts move charge from anions to cations, so they compare only between sites with like neighbours, and to about 0.03 electron. A positive imbalance makes Vzz more positive, but uneven p orbitals, which aren't counted, often outweigh it.", "The gradient at Ir is less sure than the known error says.", "At Sr1, Sr2, Ga1 and Ga2, a coarser mesh of k-points may change the gradient by up to a quarter, or by 0.04 × 10²¹ V/m² where it is small.", "Where the asymmetry is near 1, Vzz's sign and axis say little."]}, "run_times": {"this_property": ["r²SCAN single point with electric field gradients (9 atoms, 1,920 k-points): 41 s on 16 vCPUs (Intel Xeon).", "r²SCAN single point with electric field gradients on a coarser k-mesh as a check (9 atoms, 972 k-points): 86 s on 4 vCPUs (Intel Xeon).", "r²SCAN single point (9 atoms, 480 k-points): 19 s on 16 vCPUs (AMD EPYC).", "Together these used 22 vCPU-minutes."]}}